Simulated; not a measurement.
{"what": "The least recoil energy that knocks H off a surface, as in sputtering and in the ion step of plasma atomic layer etching", "surface": "bare β-Si₃N₄(10-10), then modified (added HF: 1 in the cell, or 0.8 per nm²)", "kick": "It's given to the H atom, along the outward normal.", "series": "Other records change the material, its ending, the modifier, its coverage, the kicked atoms or the angle.", "method": "Born–Oppenheimer molecular dynamics in plane-wave PAW DFT, with r²SCAN in VASP, a cutoff of 400 eV and no dipole correction. It has Γ alone, Gaussian smearing of 0.08 eV, whose free energy it follows, and the PAW files F, H, N and Si.", "search": "The kicked atoms are given one common velocity, and the rest start still, at 0 K. Velocity Verlet moves them on VASP's forces, with no thermostat and a time step that keeps each move under about 0.1 Å. As bonds stretch, the electrons are solved again from spin-polarised starts, and a lower state is taken. A trial near the threshold then goes back to about where that state became the lower. The energy that it still gains is added to the outward motion of the kicked atoms and their ligands. A trial ends once the leading atom has turned back, or has come clear, with whatever it carries, by 2.5 Å more than the covalent radii's sum and at least 4 Å, or by 0.8 Å less once it's over the whole slab and pulled by under 0.2 eV/Å. One that does neither in 1.6 ps or 700 steps, or that nears the slab's next image, counts as not leaving. One that is clear counts as leaving if it has energy to spare. That is its kinetic energy along the normal, less the binding that remains and the numerical drift of the total energy, of which a hot molecule, or one with atoms that weren't kicked, is charged only its rise's share. The binding comes from the slab and the fragment calculated apart, each neutral and as it stands. Kicks are tried until one that takes it off and one that doesn't lie within 6%. That assumes that a stronger kick never does less, which can fail where the atom runs into others or can take them with it. Where that seemed likely, a weaker kick was tried too.", "limits": "This is one site and one direction, and counts only the first flight. What leaves is taken to be neutral, and the electrons stay in their lowest state that was found. Their total spin is free to change, which a real flight may be too quick for, and would then cost more. There are no vibrations, which would spread the threshold, and no spin–orbit coupling, which would lower it for a heavy open-shell atom. It isn't the ion energy at which sputtering begins, since an ion passes on only part of its energy, and that has to be turned outwards.", "check_against_measurements": "Three thresholds in r²SCAN were checked against electron-beam damage. A threshold's largest part is the energy to free an atom, which was checked by 24 elements' cohesive energies, without zero-point or spin–orbit terms. In r²SCAN those are a mean of 0.36 eV (6%) off, and the differences between elements 0.51 eV (25%), of which 94% have the right sign. The three thresholds meet the marks that were set beforehand, and those differences miss theirs, of 20%. Neither check has a surface of this sort, so it's unchecked.", "slab": "FH₁₃N₄₈Si₃₆, over 132 Å². The slab was cut from the bulk crystal, with six planes of Si. Its lowest layers are held at the bulk's places, and their cut bonds are capped with H. Its top was annealed with the learned potential PET-MAD-S 1.6, and r²SCAN+rVV10 then chose among several forms. Of the surface before its modification: This is the cleaved face, on which half of the threefold Si atoms have sunk towards a fourth N. It has states in the gap. The modified layer is the lowest, in r²SCAN+rVV10 in our DFT code, of those that learned potentials proposed after 4,624 trial structures. A plasma leaves a layer that is less ordered, and often thicker. Its lattice is r²SCAN+rVV10's, from our DFT code. Its free atoms were relaxed in r²SCAN in VASP, to a largest force of 0.02 eV/Å.", "threshold_in_r²SCAN": {"eV": 4.71, "between_eV": [4.58, 4.832], "found": "as the middle of those two kicks, to within 2.7%", "the_H_leaves_just_above_it_as": "H", "ratio_to_the_frozen_removal_energy": 1.11}, "the_kicked_atoms": {"about": "In r²SCAN, before the kick. Bonds are judged by distance, up to 1.25 times the covalent radii's sum, but none is counted between a compound's cations, and only one for an H on a non-metal. Bader's charges scatter by about 0.1 e between like atoms.", "kicked_mass_Da": 1.0, "depth_of_the_H_under_the_highest_atom_Å": 1.33, "bonds_to_the_rest_Å": {"H–N": [1.02]}, "Bader_charges_e": {"the_kicked_H": 0.49, "mean_of_the_atoms_that_hold_it": {"N": -2.0}}, "the_slab's_gap_on_these_k_points_eV": 2.11}, "frozen_removal_energy": {"about": "The energy to take the kicked atoms far away with every atom frozen, theirs and the slab's, as single points on the r²SCAN structure. The slab and the free atoms are each neutral, and each the lowest that a few starting spins led to. The other methods start from r²SCAN's electronic states, and only rVV10 has long-range dispersion. Nothing relaxes, so it's more than a desorption energy.", "eV": {"r²SCAN": 4.23, "r²SCAN+rVV10": 4.26, "PBEsol": 4.29, "RPBE": 3.9, "HSE06": 4.46}, "the_methods": "agree that it costs energy", "spread_eV": 0.56, "spread_%_of_r²SCAN's": 13.3, "moments_in_r²SCAN_μB": {"free H": 1, "the slab that is left": 1.0}}, "trials_in_r²SCAN": [{"kick_eV": 4.58, "outcome": "the H turned back", "after_fs": 12, "steps_calculated": 22, "highest_rise_Å": 1.15, "gained_by_changes_of_spin_state_eV": 0.03, "drift_of_the_total_energy_%_of_the_kick": 0.5}, {"kick_eV": 4.832, "outcome": "H leaves", "after_fs": 29, "steps_calculated": 43, "highest_rise_Å": 2.33, "kinetic_energy_along_the_normal_eV": 0.12, "binding_that_remains_eV": 0.03, "spare_eV": 0.07, "gained_by_changes_of_spin_state_eV": 0.05, "drift_of_the_total_energy_%_of_the_kick": 0.2}, {"kick_eV": 6.222, "outcome": "H leaves", "after_fs": 12, "steps_calculated": 33, "highest_rise_Å": 2.56, "kinetic_energy_along_the_normal_eV": 1.73, "binding_that_remains_eV": 0.02, "spare_eV": 1.69, "gained_by_changes_of_spin_state_eV": 0.04, "drift_of_the_total_energy_%_of_the_kick": 0.2}], "the_slowest_flight_that_left": {"about": "In r²SCAN, after the kick of 4.832 eV. The rise, the kinetic energy and the pull are along the normal, for the centre of mass of the kicked atoms with any ligands that hung on them, less any that have broken away. Their moment is that within the PAW spheres, which hold only part of it.", "columns": ["fs", "rise_Å", "kinetic_energy_eV", "the_cell's_potential_energy_eV", "pull_back_eV_per_Å", "moment_μB"], "rows": [[1.9, 0.53, 2.95, 1.81, 5.13, 0.0], [4.7, 1.01, 0.62, 3.8, 4.3, 0.0], [12.92, 1.53, 0.14, 4.17, -0.01, 0.36], [22.79, 2.03, 0.13, 4.08, 0.03, 0.38]], "hardest_pull_eV_per_Å": 5.13, "at_a_rise_of_Å": 0.53, "as_H_comes_clear": {"angle_from_the_normal_deg": 61, "kinetic_energy_of_its_sideways_motion_eV": 0.39, "kinetic_energy_of_the_slab_eV": 0.14, "largest_move_of_an_atom_of_the_slab_Å": 0.15}}, "least_energy_of_a_particle_that_could_give_the_kick": {"about": "By the kinematics of one elastic head-on collision, from the r²SCAN threshold. They hold only for one direct hit from behind the atom, as by an electron that has crossed a thin foil, and aren't thresholds for a plasma's ions.", "an_ion_eV": {"He": 7.32, "Ne": 26.0, "Ar": 49.0, "Kr": 100.0, "Xe": 156.0}, "an_electron_keV": 2.16}, "tests_of_the_method": {"The frozen removal energy in r²SCAN on a shifted 2×2 mesh": {"eV": 4.27, "difference_eV": 0.04, "difference_%": 0.9}}, "structure": {"about": "In Å, with atoms counted from 0.", "cell": [[11.558, 0.0, 0.0], [-1.572, 11.451, 0.0], [0.0, 0.0, 22.4]], "symbols": ["Si", "Si", "Si", "Si", "Si", "Si", "N", "N", "N", "N", "N", "N", "N", "N", "N", "N", "N", "N", "N", "N", "N", "N", "N", "N", "Si", "Si", "Si", "Si", "Si", "Si", "Si", "Si", "Si", "Si", "Si", "Si", "H", "H", "H", "H", "H", "H", "H", "H", "H", "H", "H", "H", "N", "N", "N", "N", "N", "N", "N", "N", "N", "N", "N", "N", "Si", "Si", "Si", "Si", "Si", "Si", "Si", "Si", "Si", "Si", "Si", "Si", "N", "N", "N", "N", "N", "N", "N", "N", "N", "N", "N", "N", "N", "N", "N", "N", "N", "N", "Si", "Si", "Si", "Si", "Si", "Si", "H", "F"], "positions": [[8.683, 2.225, 3.477], [10.872, 0.317, 3.477], [6.495, 4.134, 3.477], [-0.071, 9.859, 3.477], [2.118, 7.951, 3.477], [4.306, 6.042, 3.477], [5.232, 0.477, 3.956], [5.848, 10.02, 3.956], [3.044, 2.386, 3.956], [8.037, 8.111, 3.956], [10.225, 6.203, 3.956], [0.855, 4.294, 3.956], [7.058, 2.571, 3.975], [9.247, 0.663, 3.975], [4.87, 4.48, 3.975], [9.863, 10.205, 3.975], [0.493, 8.297, 3.975], [2.681, 6.388, 3.975], [3.159, 9.145, 4.179], [5.348, 7.237, 4.179], [0.971, 11.054, 4.179], [7.536, 5.328, 4.179], [9.725, 3.42, 4.179], [0.355, 1.511, 4.179], [2.614, 10.729, 4.629], [4.802, 8.82, 4.629], [1.998, 1.186, 4.629], [6.991, 6.912, 4.629], [9.18, 5.004, 4.629], [-0.19, 3.095, 4.629], [6.138, 1.516, 4.997], [6.754, 11.059, 4.997], [3.95, 3.425, 4.997], [8.943, 9.15, 4.997], [-0.427, 7.242, 4.997], [1.761, 5.333, 4.997], [4.838, 0.961, 3.159], [5.454, 10.504, 3.159], [2.649, 2.87, 3.159], [7.642, 8.595, 3.159], [9.831, 6.686, 3.159], [0.461, 4.778, 3.159], [8.768, 2.326, 2.0], [10.956, 0.417, 2.0], [6.58, 4.234, 2.0], [0.014, 9.96, 2.0], [2.203, 8.051, 2.0], [4.391, 6.142, 2.0], [7.264, 0.6, 5.923], [7.878, 10.159, 5.922], [5.076, 2.53, 5.907], [10.07, 8.23, 5.91], [0.687, 6.327, 5.923], [2.896, 4.427, 5.923], [2.798, 10.892, 6.35], [4.884, 8.889, 6.389], [1.989, 1.13, 6.456], [7.107, 7.042, 6.37], [9.122, 4.922, 6.48], [-0.048, 3.218, 6.361], [3.929, 10.039, 7.314], [6.204, 8.194, 7.354], [3.432, 0.489, 7.414], [8.354, 6.347, 7.408], [10.633, 4.338, 7.399], [1.181, 2.472, 7.384], [7.398, 0.78, 7.629], [8.0, 10.226, 7.673], [5.19, 2.615, 7.652], [10.215, 8.361, 7.671], [0.769, 6.466, 7.691], [2.959, 4.505, 7.681], [6.958, 2.456, 7.891], [9.057, 0.444, 8.078], [4.688, 4.269, 8.041], [9.743, 10.059, 7.923], [0.346, 8.118, 8.05], [2.507, 6.188, 8.02], [3.001, 8.968, 8.37], [5.189, 7.04, 8.348], [0.856, 10.828, 8.344], [7.371, 5.165, 8.357], [9.594, 3.206, 8.346], [0.187, 1.312, 8.34], [4.86, 11.04, 8.332], [6.973, 9.183, 8.391], [4.316, 1.459, 8.365], [9.209, 7.297, 8.377], [-0.162, 5.337, 8.393], [2.053, 3.374, 8.394], [1.334, 9.258, 8.811], [3.568, 7.423, 8.173], [-0.683, 11.286, 7.889], [5.755, 5.48, 8.27], [8.072, 3.722, 7.811], [10.138, 1.652, 8.317], [5.336, 10.514, 9.067], [1.284, 9.118, 10.393]], "held_atoms": [0, 1, 2, 3, 4, 5, 6, 7, 8, 9, 10, 11, 12, 13, 14, 15, 16, 17, 18, 19, 20, 21, 22, 23, 24, 25, 26, 27, 28, 29, 30, 31, 32, 33, 34, 35, 36, 37, 38, 39, 40, 41, 42, 43, 44, 45, 46, 47], "kicked_atoms": [96], "direction_of_the_kick": [0, 0, 1], "moves_of_over_0.2_Å_by_the_end_of_the_trial_at_4.832_eV": {"H 96": [-1.61, 1.66, 2.33]}}, "run_times": ["r²SCAN relaxation in VASP (98 atoms): 519 s on 16 vCPUs (AMD EPYC).", "single point in VASP (r²SCAN), 6 runs (97 to 98 atoms): 102 to 497 s each on 16 vCPUs (AMD EPYC, Intel Xeon).", "single points of a free atom or molecule in VASP, in several spin states (r²SCAN) (1 atoms): 19 s on 16 vCPUs (Intel Xeon).", "a leg of a r²SCAN trajectory in VASP, 4 runs (98 atoms): 685 to 4,699 s each on 16 vCPUs (AMD EPYC).", "single points in VASP (r²SCAN, r²SCAN+rVV10, PBEsol, RPBE), 2 runs (97 to 98 atoms): 241 to 261 s each on 16 vCPUs (AMD EPYC).", "single points of a free atom or molecule in VASP, in several spin states (r²SCAN, r²SCAN+rVV10, PBEsol, RPBE) (1 atoms): 44 s on 16 vCPUs (Intel Xeon).", "r²SCAN single point in VASP, with Bader's charges by critic2 (98 atoms): 159 s on 16 vCPUs (AMD EPYC).", "single points in VASP (r²SCAN, HSE06), 2 runs (97 to 98 atoms): 323 to 518 s each on 16 vCPUs (AMD EPYC).", "single points of a free atom or molecule in VASP, in several spin states (r²SCAN, HSE06) (1 atoms): 64 s on 16 vCPUs (AMD EPYC)."]}